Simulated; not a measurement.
{"formula": "Cu2O3", "space_group": "Fdd2", "property": "Seebeck coefficient against doping and temperature", "of": {"carriers": "electrons"}, "method": {"name": "Boltzmann equation at a constant relaxation time, on HSE06's bands with spin–orbit coupling", "program": "The DFT code and BoltzTraP2 26.3.1", "known_error": "In our tests on 16 doped crystals with gaps under 1 eV in r²SCAN, it missed 66 measured coefficients by 20 μV/K in the median, and nine in ten by under 70. Our tests had bands that were fitted to HSE06's levels at fewer k-points."}, "notes": ["Each mass is that of one parabolic band with as many electrons and the same conductivity or Seebeck coefficient.", "The values without an axis are for grains of all orientations side by side.", "While one sign of carrier conducts, the coefficient depends on how the relaxation time changes with energy, and not on its length. The second set of values has scattering in proportion to the density of states, which in doped crystals missed measurements by more, nearly always falling short, and sometimes had the wrong sign.", "The highest power factor is sought among the dopings of 10¹⁷ to 10²¹ per cm³ that give the coefficient the carriers' own sign, and leave the Fermi level within 0.5 eV of the gap.", "Doping only moves the Fermi level in the static crystal's bands, which is crude at 10²¹ per cm³. Phonon drag and polarons are left out, and whether the crystal can be so doped or so heated isn't calculated."], "caution": "The crystal's structure or ground state is in some doubt; see the notes after the results.", "structure": {"cell": {"a": 9.577, "b": 11.875, "c": 3.446}, "sites": [["Cu", "16b", 0.1165, 0.2031, 0], ["O", "8a", 0, 0, 0.0763], ["O", "16b", 0.018, 0.3318, 0.1223]], "relaxed_in": "r²SCAN", "starting_structure": "a calculated one from the Alexandria database"}, "values": {"net_doping_per_cm3": [1e+18, 1e+19, 1e+20, 1e+21], "seebeck_coefficient_microvolt_per_K": {"300 K": [-602, -404, -215, -65], "600 K": [-689, -491, -295, -116], "900 K": [-734, -538, -340, -153]}, "seebeck_coefficient_with_scattering_by_density_of_states_microvolt_per_K": {"300 K": [-534, -338, -163, -43], "600 K": [-638, -441, -248, -79], "900 K": [-687, -489, -293, -108]}, "seebeck_coefficient_by_axis_microvolt_per_K": {"a": {"300 K": [-607, -410, -220, -65], "600 K": [-693, -494, -298, -119], "900 K": [-739, -542, -345, -158]}, "b": {"300 K": [-586, -389, -201, -67], "600 K": [-681, -483, -288, -116], "900 K": [-728, -533, -337, -151]}, "c": {"300 K": [-606, -408, -219, -63], "600 K": [-689, -491, -294, -113], "900 K": [-730, -534, -337, -147]}}, "conductivity_over_relaxation_time_1e18_per_ohm_m_s": {"300 K": [0.028, 0.27, 2.7, 24], "600 K": [0.025, 0.25, 2.5, 22], "900 K": [0.023, 0.22, 2.2, 20]}, "conductivity_over_relaxation_time_by_axis_1e18_per_ohm_m_s": {"a": {"300 K": [0.034, 0.34, 3.4, 31], "600 K": [0.032, 0.32, 3.1, 29], "900 K": [0.029, 0.29, 2.9, 27]}, "b": {"300 K": [0.019, 0.19, 1.8, 14], "600 K": [0.016, 0.16, 1.5, 13], "900 K": [0.014, 0.14, 1.3, 12]}, "c": {"300 K": [0.03, 0.3, 2.9, 26], "600 K": [0.027, 0.27, 2.7, 24], "900 K": [0.025, 0.24, 2.4, 22]}}, "undoped_seebeck_coefficient_microvolt_per_K": {"900 K": -675}, "undoped_seebeck_coefficient_with_scattering_by_density_of_states_microvolt_per_K": {"900 K": -870}, "undoped_seebeck_coefficient_by_axis_microvolt_per_K": {"a": {"900 K": -787}, "b": {"900 K": -510}, "c": {"900 K": -650}}, "undoped_conductivity_over_relaxation_time_1e18_per_ohm_m_s": {"900 K": 0.002}, "undoped_conductivity_over_relaxation_time_by_axis_1e18_per_ohm_m_s": {"a": {"900 K": 0.0025}, "b": {"900 K": 0.0013}, "c": {"900 K": 0.0022}}, "undoped_carriers_of_each_sign_per_cm3": {"900 K": 7.7e+16}, "fermi_level_above_the_conduction_band_bottom_eV": {"300 K": [-0.11, -0.05, 0.02, 0.15], "600 K": [-0.28, -0.16, -0.04, 0.13], "900 K": [-0.48, -0.3, -0.12, 0.1]}, "conductivity_mass_in_electron_masses": {"300 K": [1.0, 1.0, 1.0, 1.2], "600 K": [1.1, 1.1, 1.1, 1.3], "900 K": [1.3, 1.3, 1.3, 1.4]}, "seebeck_mass_in_electron_masses": {"300 K": [2.3, 2.3, 2.4, 2.2], "600 K": [2.3, 2.3, 2.3, 2.2], "900 K": [2.2, 2.2, 2.2, 2.1]}, "highest_power_factor_over_relaxation_time_1e10_W_per_m_K2_s": {"300 K": 14, "600 K": 32, "900 K": 47}, "doping_at_that_power_factor_per_cm3": {"300 K": 3e+20, "600 K": 5e+20, "900 K": 8e+20}, "seebeck_coefficient_at_that_power_factor_microvolt_per_K": {"300 K": -147, "600 K": -160, "900 K": -167}, "gap_of_these_bands_eV": 1.52}, "ground_state": {"method": "r²SCAN", "program": "dft", "energy_above_hull_meV_per_atom": 73, "magnetic_order": "none"}, "notes_on_the_results": {"notes": ["HSE06's levels were calculated at every k-point. A rough fit to them, from r²SCAN's bands, served only to choose the first of those k-points.", "The bands have a gap of 1.52 eV.", "Within 0.3 eV of their bottom, the conduction bands have minima at a point near k = (1, 0.6, 0.23) (4 valleys, in one spin–orbit branch) and at a point near k = (1, 0.62, 0.23) (4 valleys, in one spin–orbit branch, 0.02 eV higher). Here k is in the reciprocal axes of the conventional cell. Valleys with a barrier of under 15 meV between them count as one. Where the coupling parts the spins, a valley that is named for a point may lie beside it. Where two bands cross, the interpolation can make the crossing look like a valley.", "The sums count the calculated bands' states within 1.2 eV of the band edges, with BoltzTraP2's limit on the Fermi function's argument (fd._FD_XMAX) set to 60. For the second set, our script finds the mean squared velocity at each energy in bins of 0.005 meV, on up to eight randomly shifted k-meshes.", "BoltzTraP2 interpolated the bands from 192 k-points that symmetry leaves distinct, and misses further points near the edges by about 1 meV. As a check, the sums were repeated with those further points in the interpolation, with other random shifts. That changes the given tables of Seebeck coefficients and conductivities by 1% or less, with a coefficient's size taken as at least 86 μV/K and at most 500.", "The undoped values hang on the gap, and the coefficient above all on the assumption that electrons and holes have the same relaxation time. At 900 K they hold only for a perfect crystal, since a real one's defects can outnumber so few carriers. At 300 and 600 K so few carriers cross the gap that they aren't given.", "The remaining notes are on the crystal's structure and ground state.", "In r²SCAN, a gap as narrow as this crystal's is often half the real one, or less."]}, "run_times": {"this_property": ["r²SCAN+SOC single point with band energies, 6 runs (10 atoms, 192 k-points): from 11 s (bands at 76 k-points) to 33 s (bands at 82 k-points) on 16 vCPUs, summing to 1.8 min.", "Gaussian-process model of a hybrid's correction to the bands, 4 runs: 1 to 3 s each on 4 vCPUs (AMD EPYC), summing to 9 s.", "HSE06+SOC single point with band energies, 3 runs (10 atoms, 45 k-points, light settings): from 57 s to 2.1 min (both of those: bands at 12 k-points) on 16 vCPUs, summing to 4.1 min.", "HSE06+SOC single point with band energies, 4 runs (10 atoms, 45 k-points, light settings): from 81 s (bands at 14 k-points) to 9.5 min (bands at 104 k-points) on 16 vCPUs (Intel Xeon), summing to 25 min.", "BoltzTraP2, band interpolation and Boltzmann transport, 2 runs (10 atoms, 18 bands): 27 s (192 irreducible k-points) and 34 s (224 irreducible k-points) on 4 vCPUs (AMD EPYC).", "BoltzTraP2, band interpolation and search for valleys (10 atoms, 18 bands, 192 irreducible k-points): 5 s on 4 vCPUs (AMD EPYC).", "Together these used 8.2 vCPU-hours."]}}